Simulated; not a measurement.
{"property": "capture of carriers at a defect's level", "host": "zinc-blende GaAs", "formula": "GaAs", "space_group": "F-43m", "defect": "an interstitial W", "symbol": "W_i", "level": "(+2/+1)", "series": ["Capture at the levels of W_i in zinc-blende GaAs", "Capture at the (+2/+1) level of W_i in zinc-blende GaAs, alone and with a neighbouring defect", "Capture at the (+2/+1) level of interstitials in zinc-blende GaAs", "Capture at the (+2/+1) level of interstitial W, in several hosts"], "method": "Every value is calculated by DFT, and not measured, in our plane-wave PAW DFT code. Each is under its method's name: the screened hybrid HSE06; DD-r²SCAN, which is r²SCAN with a share of 1/ε∞ = 0.086 of unscreened exact exchange; the middle-range hybrid HISS; or plain r²SCAN, whose gap is too narrow. The cell has 216 sites, on r²SCAN's lattice, with one mean-value k-point and smooth cutoffs centred on 330 eV (HSE06 and HISS) and 360 eV (DD-r²SCAN and r²SCAN). The defect's runs and the band edges take large frozen cores for As. Each charge's start came from a search of many sites, shapes and spins in r²SCAN and HSE06. HSE06 relaxed those starts. To find two states that a downhill path joins, one charge's structure is then given the other charge and relaxed. Each method relaxed both states at those spins, and followed each along the line through the minima, with closed shells kept unpolarised. Lower electronic states were searched for at both minima's structures, and not at the other points. The points take a looser SCF tolerance than the default, which moved a test's energy by under 0.2 meV. Where the carrier leaves its orbital on the defect, the difference of the two curves is extended as a straight line. Levels have Kumagai and Oba's correction (Phys. Rev. B 89, 195205), and count from that method's own band edges. The ions beyond the cell are added, as a second vibration that a point charge displaces, to the relaxation energies, Huang–Rhys factors, light, barriers and cross-sections. Cross-sections follow Alkauskas, Yan and Van de Walle (Phys. Rev. B 90, 075202), on each method's anharmonic curves. All take HSE06's electron–phonon coupling with the bands within 26 meV of the edge, uncorrected for the cell's charge, and a point charge's Sommerfeld factor at HSE06's harmonic mean mass. That analysis is by our own code. There is no spin–orbit coupling, dispersion term, vibrational entropy or narrowing of the gap by vibrations.", "lab_check": {"result": "This kind missed most of the marks that were set before it was compared with measurements. Only its levels passed. The figures are HSE06's, mostly for Si, Ge and GaN, and no gate oxide or silicon nitride was checked.", "levels": "Passed in HSE06 and DD-r²SCAN, and missed in the other two. 55 of 57 were found, and missed by 0.13 eV on average (10% of the gap), and by up to 0.67. DD-r²SCAN's missed by 0.13, HISS's by 0.18 and r²SCAN's by 0.28. Differences within a host missed by 0.14 eV, which is 90% of their mean size, though those over 0.2 eV had the right sign in 93% of pairs. The only three in oxides (Ga₂O₃ and ZnO) were all about 0.4 eV too shallow (34 to 71% of their depth). HSE06's gaps of GaN and AlN are 8% too narrow, and the other hybrids' 5 to 16% too wide. Oxides' gaps may be further off.", "relaxation_energies": "Missed. 20 were too large by 0.17 eV on average (53% of the measured mean), as an offset and not a factor, and the other hybrids' were larger still. In GaN about 0.07 eV of that comes from how the measured ones are defined. Changes within a host were good to 28%, and those over 0.1 eV had the right sign in 96% of pairs. Ten phonon energies were 37% too low, largely as they leave out the ions beyond the cell.", "light": "Missed. All 16 energies were too low, by 0.45 eV on average (17%; DD-r²SCAN's missed by 12% and HISS's by 11%) and by up to 1.3 in ZnO, though changes over 0.2 eV within a host all had the right sign. Ten widths in GaN were within 11% on average, but their order was unreliable.", "cross_sections": "Missed badly. 30 of 44 got a value. The 16 that release under three times their relaxation energy were off by a median factor of 10, and by up to 10⁵. The other 14 were off by a median factor of about 6,000, and by up to 10¹⁰ or more, nearly all too low, as were all 7 at attractive centres.", "barriers": "Missed. The cross-sections' own had a value for only 11, which missed by 0.02 eV on average, or as much as their size. Of the 16 classical barriers on the curves, 8 were under 0.1 eV, and the rest were 0.12 to 2.3 eV. So a high barrier or a small cross-section here doesn't show that the real capture is slow."}, "known_error": "A random sample, of 69 levels of 25 defects, was repeated in HSE06 in a cell about twice as large, at one k-point. In gaps over 2 eV the levels moved by 0.3% of the gap on average, the relaxation energies by 1.5% of their mean and the barriers by 5% of theirs. In narrower gaps those were 1.3%, 7% and 27%, the last mostly in a few cases. Cross-sections typically moved under twofold, but at worst by over 10⁵ (in Ge). By the later, fuller set of those repeats, about one in nine distances between the minima, and one in seven Huang–Rhys factors, moved by 10% or more. Searching 26 crossings in all coordinates changed their barriers by about 20% of their mean, and lowered 5 by over 0.1 eV. In a small cell, VASP's HSE06 repeated 172 sums of the two relaxation energies to 0.3% of their mean in the wider gaps, and to 0.5% in the narrower. In one more it ended in another electronic state, and was 55% higher. A barrier that rests on an extended curve is rough. Searching 47 defects again, with three times the random moves, found a state that was over 0.1 eV lower at 5 of their 154 stable charges (3%), all in oxides.", "definitions": "Q is the mass-weighted distance along the straight line from the higher charge's minimum (x = 0) to the lower's (x = 1). A charge's relaxation energy is its energy at the other's structure above its own minimum. Its phonon energy is from the cell's curvature along Q about that minimum, and its Huang–Rhys factor counts the phonons in its relaxation. A barrier on the curves is the least classical energy at which the two states meet, with the carrier at its band's edge. Tunnelling or a crossing off the line can make a real activation energy far lower, and a repulsive centre's field adds to it. Marcus's is (released − λ)²/4λ, for the mean relaxation energy λ, where the two are within twofold. A capture is inverted if it releases more than the final charge's relaxation energy. Light's energies are vertical ones, between the level and that band's edge. They're given where they lie in the gap and both charges keep the carrier on the defect, and don't show that it glows. A width is at half height, for a Gaussian. It takes one vibration along the line for all those in the cell, and so is narrower than they would give wherever soft and stiff ones both take part. A cross-section is for direct capture by many phonons alone, into one final structure, and is the coefficient over √(3kT/m), with the density-of-states mass. It leaves out capture through excited or hydrogen-like states, other vibrations, Auger capture and light, so a real one can be far larger. The carrier is taken to be in its band, though many oxides trap holes by themselves. A host's atom between the sites, with an empty site beside it, has sometimes just swung aside by about 1 Å, with its bonds whole. A small v is a vacancy.", "notes_with_values_in_HSE06_unless_they_name_another_method": ["Some of these results are doubtful; see the notes after them."], "band_gap_eV": {"HSE06": 1.35, "DD-r²SCAN": 1.35, "HISS": 1.72, "r²SCAN": 0.96}, "level_above_valence_band_eV": {"HSE06": 0.47, "DD-r²SCAN": 0.46, "HISS": 0.66, "r²SCAN": 0.26}, "distance_between_the_minima_u½Å": {"HSE06": 3.01, "DD-r²SCAN": 2.93, "HISS": 2.87, "r²SCAN": 2.95}, "longest_move_of_an_atom_Å": {"HSE06": 0.13, "DD-r²SCAN": 0.13, "HISS": 0.12, "r²SCAN": 0.13}, "part_of_each_relaxation_energy_from_ions_beyond_the_cell_eV": 0.01, "states": [{"charge": 2, "net_spin_μB": 2, "structure_in_HSE06": "One W lies between the sites, with 4 Ga at 2.55 to 2.69 Å and 6 As at 2.78 to 2.85 Å.", "relaxation_energy_eV": {"HSE06": 0.17, "DD-r²SCAN": 0.17, "HISS": 0.19, "r²SCAN": 0.16}, "phonon_energy_meV": {"HSE06": 12, "DD-r²SCAN": 12, "HISS": 13, "r²SCAN": 11}, "Huang_Rhys_factor": {"HSE06": 14.0, "DD-r²SCAN": 14.0, "HISS": 14.0, "r²SCAN": 13.0}}, {"charge": 1, "net_spin_μB": 1, "structure_in_HSE06": "One W lies between the sites, with 4 Ga at 2.57 to 2.74 Å and 6 As at 2.78 to 2.89 Å.", "relaxation_energy_eV": {"HSE06": 0.18, "DD-r²SCAN": 0.17, "HISS": 0.19, "r²SCAN": 0.17}, "phonon_energy_meV": {"HSE06": 13, "DD-r²SCAN": 13, "HISS": 14, "r²SCAN": 13}, "Huang_Rhys_factor": {"HSE06": 13.0, "DD-r²SCAN": 12.0, "HISS": 12.0, "r²SCAN": 12.0}}], "electron_capture": {"reaction": "W_i(+2) + e⁻ → W_i(+1)", "centre": "attractive", "energy_released_eV": {"HSE06": 0.88, "DD-r²SCAN": 0.89, "HISS": 1.06, "r²SCAN": 0.7}, "barrier_rests_on_an_extended_curve_in": "HSE06, DD-r²SCAN, HISS and r²SCAN", "barrier_on_the_curves_eV": {"HSE06": 0.71, "DD-r²SCAN": 0.73, "HISS": 1.02, "r²SCAN": 0.42}, "Marcus's_barrier_eV": {"HSE06": 0.71, "DD-r²SCAN": 0.76, "HISS": 1.02, "r²SCAN": 0.44}, "emitted_light_eV": {"HSE06": 0.7, "DD-r²SCAN": 0.72, "HISS": 0.87, "r²SCAN": 0.53}, "its_width_at_0_K_eV": {"HSE06": 0.11, "DD-r²SCAN": 0.12, "HISS": 0.12, "r²SCAN": 0.11}, "absorbed_light_that_frees_the_carrier_eV": {"HSE06": 1.05, "DD-r²SCAN": 1.06, "HISS": 1.25, "r²SCAN": 0.85}, "doubts_on_the_cross_section": "In HSE06 the capture releases over three times its relaxation energy, where one vibration gives far too little, and other routes usually take over. The coupling is that of one of several orbitals of nearly the same energy, so the carrier's own may differ. An attractive centre often captures much faster through its hydrogen-like states.", "direct_multiphonon_cross_section_at_300_K_cm²": {"HSE06": "under 1e-24", "DD-r²SCAN": "under 1e-24", "HISS": "under 1e-24", "r²SCAN": 7.5e-22}, "in_HSE06": {"coupling_eV_per_u½Å": 0.0009, "coupling_taken_at": "W_i(+1)", "Sommerfeld_factor_at_300_K": 5.9}}, "hole_capture": {"reaction": "W_i(+1) + h⁺ → W_i(+2)", "centre": "repulsive", "energy_released_eV": {"HSE06": 0.47, "DD-r²SCAN": 0.46, "HISS": 0.66, "r²SCAN": 0.26}, "barrier_rests_on_an_extended_curve_in": "HSE06, DD-r²SCAN, HISS and r²SCAN", "barrier_on_the_curves_eV": {"HSE06": 0.15, "DD-r²SCAN": 0.14, "HISS": 0.35, "r²SCAN": 0.02}, "Marcus's_barrier_eV": {"HSE06": 0.13, "DD-r²SCAN": 0.12, "HISS": 0.3, "r²SCAN": 0.02}, "emitted_light_eV": {"HSE06": 0.3, "DD-r²SCAN": 0.29, "HISS": 0.47, "r²SCAN": 0.11}, "its_width_at_0_K_eV": {"HSE06": 0.12, "DD-r²SCAN": 0.12, "HISS": 0.13}, "absorbed_light_that_frees_the_carrier_eV": {"HSE06": 0.65, "DD-r²SCAN": 0.63, "HISS": 0.84, "r²SCAN": 0.43}, "doubts_on_the_cross_section": "The coupling is that of one of several orbitals of nearly the same energy, so the carrier's own may differ.", "direct_multiphonon_cross_section_at_300_K_cm²": {"HSE06": 8.3e-18, "DD-r²SCAN": 1.1e-17, "HISS": 2.5e-20, "r²SCAN": 4.1e-16}, "its_range_among_the_hybrids_in_decades": 2.6, "in_HSE06": {"coupling_eV_per_u½Å": 0.0058, "coupling_taken_at": "W_i(+2)", "Sommerfeld_factor_at_300_K": 0.13, "coefficient_at_300_K_cm³_per_s": 1.3e-10, "cross_section_cm²": {"150 K": 3.2e-19, "450 K": 3.7e-17}, "its_activation_energy_near_300_K_eV": 0.11}}, "agreement_between_methods": {"the_level_lies": {"in the gap's lower half": "HSE06, DD-r²SCAN, HISS and r²SCAN"}, "the_lower_barrier_on_the_curves_is": {"the hole's": "HSE06, DD-r²SCAN, HISS and r²SCAN"}, "the_electron's_capture_is": {"inverted": "HSE06, DD-r²SCAN, HISS and r²SCAN"}, "the_hole's_capture_is": {"inverted": "HSE06, DD-r²SCAN, HISS and r²SCAN"}, "range_of_λ_among_the_hybrids_as_percent_of_its_mean": 9}, "atoms_in_HSE06": {"orbital_that_takes_the_carrier": "By Löwdin's projections at x = 0.5 and one k-point, which can make like atoms differ, it has 58% on W1 (mostly d) and 10% on As2 (mostly p), and 3% on the half of the atoms that is furthest from the defect.", "bonds_and_near_distances_that_change_most_Å_from_+2_to_+1": ["Ga4–W1 2.694 → 2.582", "Ga3–W1 2.693 → 2.582", "As2–W1 2.782 → 2.890", "As6–W1 2.852 → 2.781", "As4–Ga1 2.556 → 2.499", "Ga1–As5 2.555 → 2.499"], "columns": "atom | place at x = 0, in Å from the defect's middle | move to x = 1, in Å | moments at x = 0 and 1, in μB | Bader charges likewise", "nearest_atoms": ["W1 | 0.00 0.00 0.00 | 0.02 -0.01 0.01 | 1.34 0.68 | 0.63 0.46", "Ga1 | -1.48 1.47 -1.48 | 0.06 0.03 -0.03 | 0.02 0.01 | 0.72 0.73", "Ga2 | -1.58 -1.54 1.54 | 0.02 -0.05 0.05 | 0.04 0.02 | 0.74 0.77", "Ga3 | 1.54 -1.54 -1.58 | 0.00 0.10 0.07 | 0.04 0.01 | 0.74 0.73", "Ga4 | 1.54 1.58 1.54 | 0.00 -0.07 -0.10 | 0.04 0.01 | 0.75 0.73", "As1 | 0.02 -0.02 2.78 | -0.04 -0.04 0.00 | 0.08 0.05 | -0.84 -0.84", "As2 | 2.78 -0.02 0.02 | 0.13 0.00 0.00 | 0.08 0.00 | -0.84 -0.85", "As3 | 0.02 -2.78 0.02 | -0.04 0.00 0.04 | 0.08 0.05 | -0.84 -0.84", "As4 | 0.05 2.85 0.05 | -0.03 0.03 -0.03 | 0.03 0.00 | -0.85 -0.85", "As5 | 0.05 -0.05 -2.85 | -0.03 0.03 -0.03 | 0.03 0.00 | -0.85 -0.85", "As6 | -2.85 -0.05 0.05 | 0.09 -0.01 0.01 | 0.03 0.05 | -0.85 -0.84"]}, "curves_in_HSE06": {"columns": "x | Q in u½Å | the cell's energy in eV above its own minimum, of W_i(+2) | of W_i(+1). Brackets mark a point that the curve leaves out, as one charge's electrons are changing their state there or before it, and a dash one that wasn't obtained.", "points": ["-4.22 | -12.72 | 2.630 | –", "-3.16 | -9.51 | 1.418 | –", "-2.08 | -6.27 | 0.603 | –", "-0.97 | -2.92 | 0.131 | (0.320)", "0.00 | 0.00 | 0.000 | 0.160", "0.25 | 0.75 | 0.009 | 0.093", "0.50 | 1.51 | 0.038 | 0.043", "0.75 | 2.26 | 0.087 | 0.011", "1.00 | 3.01 | 0.158 | 0.000", "1.89 | 5.69 | (0.476) | 0.166", "2.66 | 8.01 | – | 0.632", "3.40 | 10.23 | – | 1.427", "4.13 | 12.44 | – | 2.627"]}, "host_crystal": {"primitive_cell_Å": ["2.8340 -2.8341 0.0000", "-2.8340 0.0000 -2.8340", "2.8340 2.8341 0.0000"], "supercell_matrix": [[3, 6, 3], [3, 0, 3], [3, 0, -3]], "nearest_image_Å": 17, "means_over_directions_in_r²SCAN": {"optical_permittivity": 11.67, "static_permittivity": 13.6, "mean_longitudinal_optical_phonon_meV": 36}, "masses_of_one_band_and_valley_in_HSE06": {"electron": {"density_of_states": 0.061, "harmonic_mean": 0.061}, "hole": {"density_of_states": 0.58, "harmonic_mean": 0.13}}}, "notes_on_the_results": {"notes_with_values_in_HSE06_unless_they_name_another_method": ["In this host bonds that should be equal can come out slightly unequal. "]}, "run_times": ["HSE06 relaxation and search for lower electronic states in our DFT code, 3 runs (217 atoms): 50 to 67 s each on one H100.", "HSE06 in our DFT code: both charges' relaxations, the points of both curves, and the searches for lower electronic states (217 atoms): 555 s on one H100.", "HSE06 relaxation of the perfect supercell, and band edges in the primitive cell, in our DFT code (216 atoms): 11 s on one H200.", "HSE06 electron–phonon couplings with the band edges in our DFT code (217 atoms): 333 s on one H100.", "DD-r²SCAN in our DFT code: both charges' relaxations, the points of both curves, and the searches for lower electronic states (217 atoms): 549 s on one H100.", "DD-r²SCAN relaxation of the perfect supercell, and band edges in the primitive cell, in our DFT code (216 atoms): 17 s on one H100.", "HISS in our DFT code: both charges' relaxations, the points of both curves, and the searches for lower electronic states (217 atoms): 685 s on one H100.", "HISS relaxation of the perfect supercell, and band edges in the primitive cell, in our DFT code (216 atoms): 22 s on one H200.", "r²SCAN in our DFT code: both charges' relaxations, the points of both curves, and the searches for lower electronic states (217 atoms): 3,782 s on 32 vCPUs (Intel Xeon 6975P-C).", "r²SCAN relaxation of the perfect supercell, and band edges in the primitive cell, in our DFT code (216 atoms): 34 s on 32 vCPUs (AMD EPYC)."]}